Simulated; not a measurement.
{"formula": "SrPtAuAl5", "space_group": "Imm2", "property": "Bader charges", "method": {"name": "r²SCAN, with Bader's analysis of the density", "program": "our DFT code", "known_error": "In our tests on over 100 crystals, our DFT code's and VASP's mean charges of an element differed by 0.01 e in the median, and by about 0.3 e at most, in perchlorates, where our DFT code's match a calculation with all the electrons."}, "notes": ["Sites are numbered by element in the order of the structure's list, and are given only where an element's atoms differ by 0.05 e or more.", "A Bader charge is not an oxidation state: in a salt it's usually smaller, and in an alloy it also counts how the atoms share the space.", "Our own script averages the atoms' charges, and gives any maximum of the density on a bond between two like atoms of a non-metal or metalloid to those atoms.", "Electrons between the atoms, as in an electride, count as an atom's unless the density has a maximum there.", "The values leave out spin–orbit coupling."], "values": {"mean_charges_e": {"Sr": 1.39, "Pt": -4.26, "Au": -3.58, "Al": 1.29}, "charges_of_unlike_sites_e": {"Al1": 1.37, "Al2": 1.38, "Al3": 1.16}, "mean_basin_volumes_Å3": {"Sr": 18.8, "Pt": 39.2, "Au": 37.3, "Al": 11.7}}, "structure": {"cell": {"a": 4.139, "b": 7.418, "c": 10.032}, "sites": [["Sr", "2a", 0, 0, 0], ["Pt", "2b", 0, 0.5, 0.239], ["Au", "2b", 0, 0.5, 0.755], ["Al", "2b", 0, 0.5, 0.0004], ["Al", "4d", 0, 0.1823, 0.6552], ["Al", "4d", 0, 0.1929, 0.3492]], "relaxed_in": "r²SCAN", "starting_structure": "a calculated one from the Open Quantum Materials Database"}, "ground_state": {"method": "r²SCAN", "program": "our DFT code", "energy_above_hull_meV_per_atom": 13, "magnetic_order": "none"}, "run_times": {"this_property": ["Our DFT code, r²SCAN single point with Bader charges (8 atoms, 576 k-points): 34 s on 4 vCPUs (AMD EPYC)."]}}